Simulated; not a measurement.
{"formula": "Fe2CrO5", "space_group": "C2/c", "property": "relaxed structure and formation energy", "method": {"name": "r²SCAN+U (U = 2.5 eV on Fe and 1 eV on Cr)", "program": "dft", "known_error": "On oxides and halides with a U in our tests, it missed measured formation enthalpies by 0.03 eV per atom and volumes by 1% on average. Its competing phases and elements may have used any of our builds. Put on one zero, their energies agreed within 0.13 meV per atom in nine of ten, but about one magnetic run in fifty ended in another state."}, "notes": ["A learned potential took the relaxation's first steps, and DFT finished it. No distortion of lower symmetry was looked for, except any that an order of spins or orbitals brings, so the crystal may be unstable against one.", "The hull is built from a list of measured and predicted phases of these elements, in the same method. Most of those were relaxed by a learned potential and then loosely by DFT, which in a few left the potential's cell as it was.", "The energies of the metals with a U, and of O₂, F₂ and Cl₂, each have a shift that is fitted to measured formation enthalpies.", "A label such as O1 counts that element's sites, in the structure's order.", "The formation energy is relative to Fe's fitted energy, Cr's fitted energy and O₂'s fitted energy.", "The relaxed crystal is itself among the listed phases, one from the Materials Project.", "Its gap is called direct or indirect in the zone of the magnetic cell, which is twice as large as the crystal's primitive cell and folds its bands.", "In our tests on oxides, the gap in r²SCAN with a U missed measured ones by 0.5 eV on average, and was about as often too wide as too narrow.", "r²SCAN+U can choose the wrong magnetic order, or give one to a crystal that really has none."], "caution": "Some of these results are doubtful; see the notes after them.", "structure": {"cell": {"a": 10.063, "b": 5.015, "c": 6.918, "beta": 111.61}, "sites": [["Fe", "8f", 0.1343, 0.4916, 0.2289], ["Cr", "4a", 0, 0, 0], ["O", "4e", 0, 0.8217, 0.25], ["O", "8f", 0.0833, 0.3359, 0.4531], ["O", "8f", 0.18, 0.1445, 0.145]], "relaxed_in": "r²SCAN+U (U = 2.5 eV on Fe and 1 eV on Cr)", "before_relaxation": {"source": "a calculated one from the Alexandria database", "space_group": "C2/c", "cell": {"a": 10.155, "b": 5.114, "c": 7.06, "beta": 111.66}, "sites": [["Fe", "8f", 0.1314, 0.4923, 0.2234], ["Cr", "4a", 0, 0, 0], ["O", "4e", 0, 0.8137, 0.25], ["O", "8f", 0.0816, 0.3349, 0.4494], ["O", "8f", 0.1812, 0.1434, 0.1463]]}}, "values": {"formation_energy_eV_per_atom": -1.783, "energy_above_hull_meV_per_atom": 60, "band_gap_eV": 0.68, "gap_is_direct": false, "least_direct_gap_eV": 0.72, "density_g_per_cm3": 4.99, "volume_Å3_per_atom": 10.14, "magnetic_order": "antiferromagnetic", "kind_of_order_is_decided_in_this_method": true, "net_moment_μB_per_formula_unit": 0.0, "dimensions_of_bonding": 3, "is_polar": false, "nearest_neighbours_Å": {"Cr–O": 1.86, "Fe–O": 1.91}, "neighbours": {"Fe": "6 O at 1.91 to 2.23 Å [FeO₆ octahedron, uneven bonds, angles 76 to 107°]", "Cr": "6 O (2 at 1.86, 2 at 1.95 and 2 at 1.96 Å) [CrO₆ octahedron, angles 84 to 96°]", "O1": "2 Cr at 1.95 Å (125° apart) and 2 Fe at 2.18 Å", "O2": "1 Cr at 1.96 Å and 3 Fe (1 at 1.97, 1 at 1.98 and 1 at 2.23 Å)", "O3": "1 Cr at 1.86 Å and 2 Fe at 1.91 and 1.94 Å"}, "shortest_distances_of_other_pairs_Å": {"Fe–Fe": 2.82, "Fe–Cr": 2.97, "Cr–Cr": 3.46}, "lowest_mixture_of_other_formulas": [{"formula": "Fe2O3", "space_group": "R-3c", "share_of_atoms": 0.625, "formation_energy_eV_per_atom": -1.703, "structure_is_from": "the Materials Project"}, {"formula": "CrO2", "space_group": "P4_2/mnm", "share_of_atoms": 0.375, "formation_energy_eV_per_atom": -2.077, "structure_is_from": "the Materials Project"}], "energy_above_that_mixture_meV_per_atom": 60}, "notes_on_the_results": {"notes": ["Through its 6 O, Fe shares a face with 1 Fe, edges with 1 Fe and 2 Cr, and corners with 4 Fe (Fe–O–Fe 122°) and 3 Cr. Through its 6 O, Cr shares edges with 4 Fe, and corners with 6 Fe and 2 Cr (Cr–O–Cr 125°).", "Learned potentials relaxed some other structures of this formula and put them higher, and DFT didn't calculate them, so one may still be lower. The nearest is in space group Cmcm, and is estimated to lie about 30 meV per atom higher.", "In its magnetic order, a distortion shifts atoms by up to 0.03 Å, which is averaged out in the structure that is given. Before that averaging, Cr has 6 O at 1.86 to 1.98 Å.", "Occupations of the d shells' natural orbitals, out of 1 for each spin, with U = 1 eV on Cr and 2.5 eV on Fe: Fe, majority 1.00 × 2, 0.99 × 2, 0.98 and minority 0.26, 0.25, 0.13, 0.10, 0.09; Cr, majority 0.98, 0.97, 0.42, 0.38, 0.35 and minority 0.33, 0.31, 0.20, 0.14, 0.11.", "The electrons with a U may settle in several states, and this is the lowest that a search found in this cell."]}, "run_times": {"relaxation_and_ground_state": ["The learned potential PET-OMat, first guess at the structure, which DFT may not use (16 atoms): 10 s on 4 vCPUs (AMD EPYC).", "r²SCAN+U single point, 9 runs: from 13 s (16 atoms, 120 k-points, light settings) to 26 s (32 atoms, 18 k-points, spin-polarised, light settings) on 4 vCPUs (AMD EPYC), summing to 3.2 min.", "r²SCAN+U single point, 31 runs (spin-polarised): from 7 s (16 atoms, 120 k-points, light settings) to 37 s (32 atoms, 120 k-points) on 16 vCPUs (AMD EPYC), summing to 8.8 min.", "r²SCAN+U search for the lowest filling of the orbitals, 2 runs (spin-polarised, light settings): 27 s (32 atoms, 8 k-points) and 59 s (16 atoms, 16 k-points) on 4 vCPUs (AMD EPYC).", "r²SCAN+U relaxation, 3 runs (spin-polarised): from 20 s (16 atoms, 120 k-points, 6 steps) to 64 s (32 atoms, 60 k-points, 8 steps) on 16 vCPUs (AMD EPYC), summing to 2.0 min.", "r²SCAN+U single point with band energies, 3 runs (32 atoms, 120 k-points, spin-polarised): from 36 s (bands at 10 k-points) to 1.8 min (bands at 129 k-points) on 16 vCPUs (AMD EPYC), summing to 3.2 min.", "Together these used 4.0 vCPU-hours."]}}